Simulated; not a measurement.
{"formula": "BaNb2O6", "space_group": "Pbam", "property": "dielectric response", "method": {"name": "r²SCAN perturbation theory, at 0 K", "program": "dft", "known_error": "In our tests against measurements, in r²SCAN, electronic permittivities under 5, in transition metals' compounds, were typically 10% off (4 crystals), and static ones over 40 were from 6 to 130% too high, the largest worst (8, mostly measured at room temperature)."}, "notes": ["The indices and the reflectance, at normal incidence, hold well below the gap and above the vibrations, and the polarisability is by Clausius and Mossotti's relation. A single permittivity is a mean over directions, and the single index and the reflectance follow from the mean electronic permittivity. The principal indices are listed lowest first, and the birefringence is their spread.", "Tensors have x along a and y in the plane of a and b, and a Born tensor is that of the atom at its site's listed position, with a row for each direction of the field. An element's sites are numbered in the structure's order.", "The listed frequencies are harmonic, at Γ and transverse, with each degenerate set given once. Stability away from Γ wasn't calculated.", "The remaining notes are on the crystal's structure and ground state.", "A measured crystal that otherwise matches it is reported with a distortion to a lower symmetry, which the calculated one lacks.", "In a wide-gap oxide of Ti, V, Nb, Ta, Mo or W, the gap in r²SCAN is typically 0 to 15% below the measured edge of absorption, by our tests."], "values": {"static_permittivity": 95.5, "electronic_permittivity": 4.86, "ionic_permittivity": 90.7, "refractive_index": 2.2, "principal_refractive_indices": [2.083, 2.159, 2.363], "birefringence": 0.281, "reflectance_below_the_gap": 0.141, "electronic_polarisability_Å3_per_formula_unit": 16.8, "static_permittivity_tensor": [[17.2, 0, 0], [0, 44.6, 0], [0, 0, 225]], "electronic_permittivity_tensor": [[4.34, 0, 0], [0, 4.66, 0], [0, 0, 5.59]], "born_charges_e": [{"site": "Ba", "mean": 3.01, "tensor": [[3.37, -0.3, 0], [-0.17, 2.81, 0], [0, 0, 2.86]]}, {"site": "Nb", "mean": 6.92, "tensor": [[5.38, 0.38, 0], [-0.84, 6.65, 0], [0, 0, 8.72]]}, {"site": "O1", "mean": -3.18, "tensor": [[-1.39, -0.13, 0], [0.08, -1.25, 0], [0, 0, -6.89]]}, {"site": "O2", "mean": -2.73, "tensor": [[-3.17, -1.55, 0], [-1.85, -3.4, 0], [0, 0, -1.61]]}, {"site": "O3", "mean": -2.52, "tensor": [[-2.5, 0.45, 0], [1.05, -3.41, 0], [0, 0, -1.64]]}], "infrared_active_frequencies_cm-1": [68, 78, 83, 84, 123, 126, 138, 162, 186, 298, 303, 307, 320, 340, 392, 418, 425, 513, 535, 635, 762, 827], "permittivity_that_each_adds": [0.05, 6.7, 49.2, 0.08, 0.03, 2.26, 22.6, 2.29, 2.29, 0.52, 0.16, 0.52, 0.1, 0.11, 0.05, 0.72, 0.21, 1.16, 1.15, 0.33, 0.11, 0.02], "other_optical_frequencies_cm-1": [21, 38, 45, 94, 114, 175, 176, 189, 193, 223, 258, 263, 274, 291, 311, 316, 333, 359, 360, 397, 447, 465, 475, 477, 499, 649, 711, 714, 837], "highest_polar_longitudinal_frequency_cm-1": 845}, "measured": ["Measured on BaNb2O6 (hexagonal): static permittivity 42 (ceramic, microwave frequency).", "Measured on BaNb2O6 (orthorhombic): static permittivity 30 (ceramic, at microwave frequency)."], "structure": {"cell": {"a": 6.13, "b": 10.47, "c": 3.897}, "sites": [["Ba", "2a", 0, 0, 0], ["Nb", "4h", 0.0447, 0.3483, 0.5], ["O", "4g", 0.0925, 0.3483, 0], ["O", "4h", 0.1136, 0.8048, 0.5], ["O", "4h", 0.1955, 0.5397, 0.5]], "relaxed_in": "r²SCAN", "starting_structure": "a measured one from the Crystallography Open Database"}, "ground_state": {"method": "r²SCAN", "program": "dft", "energy_above_hull_meV_per_atom": 0, "magnetic_order": "none"}, "notes_on_the_results": {"notes": ["Of the 90.7 that the ions add to the mean permittivity, 49.2 comes from the vibration at 83 cm⁻¹ (kinetic energy 55% Nb, 29% Ba and 15% O) and 22.6 from that at 138 cm⁻¹ (63% O and 37% Ba). The lowest vibration that adds 0.1 or more is at 78 cm⁻¹ (69% Ba, 20% O and 11% Nb), and adds 6.70. The polar vibrations' mean frequency, weighted by what each adds and taken over inverse squares, is 96 cm⁻¹.", "The lowest optical vibration's kinetic energy is 100% Nb, and the highest one's 89% O and 11% Nb.", "The structure's symmetry forbids piezoelectricity.", "The remaining notes are on the crystal's structure and ground state.", "The crystal's relaxation began in space group P2_1/c with 18 atoms in the primitive cell, and ended within 0.03 Å of the higher symmetry of space group Pbam."]}, "run_times": {"this_property": ["r²SCAN DFPT Γ-point phonons, permittivity and Born charges with their ground state (18 atoms, 36 k-points, 360-point k-mesh for the field's response in a reduced basis): 5.0 min on 16 vCPUs (AMD EPYC)."]}}